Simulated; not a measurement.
{"formula": "RbNa2NpI6", "space_group": "R3", "property": "effective masses", "method": {"name": "r²SCAN+rVV10 without spin–orbit coupling or phonons, as the bare bands' conductivity masses, averaged over each edge's carriers at 300 K", "program": "The DFT code and BoltzTraP2 26.3.1"}, "notes": ["A carrier's mass is the harmonic mean over directions.", "The distance to the next band is the least at one k-point, among the states within 0.1 eV of the edge.", "A density-of-states mass is that of one band with both spins which would hold as many carriers.", "The moments are held in their order, which a real crystal may have lost at 300 K. Another order, even of nearly the same energy, can halve or double a heavy mass.", "Values are capped at 50 mₑ. A heavier mass is only rough, and the interpolation's noise can make it far too light.", "In reality an actinide's 5f bands are much changed by spin–orbit coupling and by correlation, which are left out, so the figures for any edge that is made of them are only a rough guide.", "Coordinates of k are in the reciprocal axes of the conventional cell.", "The remaining notes are on the crystal's structure and ground state.", "A partly filled 5f shell has several states in r²SCAN, and a calculation can end in one that is up to 0.1 eV per atom above the lowest, with another gap and another ranking of the magnetic orders.", "The ground state's moments on neptunium are the spins alone, without the orbital moments that spin–orbit coupling brings. The real moments on neptunium, and their order, may be quite different, or they may vanish.", "r²SCAN puts the filled 5f levels of neptunium too high and the empty ones too low, so the real gap may be much wider than r²SCAN's, as it was by 1.5 to 2 eV in our tests of three dioxides.", "r²SCAN+rVV10 can choose the wrong magnetic order, or give one to a crystal that really has none."], "caution": "Some of these results are doubtful; see the notes after them.", "values": {"electron_mass_mₑ": "over 50", "electron_masses_by_direction_mₑ": {"in the ab plane": "over 50", "along c": "over 50"}, "electron_density_of_states_mass_mₑ": 19, "effective_density_of_conduction_states_at_300_K_per_cm3": 2.1e+21, "conduction_bottom_at": "zone-boundary point k = (0, 0, 1.5)", "distance_to_the_next_conduction_band_of_its_spin_eV": 0.06, "distance_to_the_conduction_bottom_of_the_other_spin_eV": 0.81, "hole_mass_mₑ": 13, "hole_masses_by_direction_mₑ": {"in the ab plane": 31, "along c": 5.9}, "hole_density_of_states_mass_mₑ": 5.6, "effective_density_of_valence_states_at_300_K_per_cm3": 3.3e+20, "valence_top_at": "Γ", "distance_to_the_next_valence_band_of_its_spin_eV": 0.07, "distance_to_the_valence_top_of_the_other_spin_eV": 1.18}, "structure": {"cell": {"a": 8.099, "c": 22.388}, "sites": [["Rb", "3a", 0, 0, 0], ["Na", "3a", 0, 0, 0.1935], ["Na", "3a", 0, 0, 0.7089], ["Np", "3a", 0, 0, 0.5214], ["I", "9b", 0.0067, 0.3362, 0.114], ["I", "9b", 0.0773, 0.7353, 0.2778]], "relaxed_in": "r²SCAN+rVV10", "starting_structure": "a calculated one from the Alexandria database"}, "ground_state": {"method": "r²SCAN+rVV10", "program": "dft", "energy_above_hull_meV_per_atom": 52, "magnetic_order": "ferromagnetic", "kind_of_order_is_decided_in_this_method": false}, "notes_on_the_results": {"notes": ["The conduction band comes within 0.02 eV of its bottom at Γ too.", "Electrons, whose edge lies at the zone-boundary point k = (0, 0, 1.5): 640 mₑ in the ab plane and 530 along c, with a harmonic mean of 590. Their band comes within 0.02 eV of that edge at Γ, where the gap counts as direct. Their density-of-states mass, that of one band with both spins which would hold as many carriers as all their valleys do, is 19.4 mₑ. At the edge's own wavevector, the next band of its spin lies 0.08 eV higher. Among the states within 0.1 eV of the edge, that vertical distance falls to about 0.06 eV. The other spin's edge lies about 0.81 eV higher.", "The gap of these bands, 1.89 eV, is well under HSE06's, 3.62, so their edges may be other states than the real ones, or have other shapes.", "The remaining notes are on the crystal's structure and ground state.", "The magnetic order is undecided, since the lowest states are too close to rank with confidence. The spins lie 8.1 Å or more apart and hardly couple, so they would be paramagnetic at all but the lowest temperatures.", "The gap depends on the order: in r²SCAN+rVV10 and on the same k-points, another state, with opposed spins and no net moment, has a gap that is 0.06 eV wider."], "on_the_method": {"known_error": "We have no test on magnets or on bands as narrow as its electrons' and holes', whose masses depend strongly on the functional, and whose real carriers often hop as small polarons."}}, "run_times": {"this_property": ["r²SCAN+rVV10 single point with band energies, 6 runs (10 atoms, 100 k-points, spin-polarised): from 69 s (bands at 3 k-points) to 6.8 min (bands at 320 k-points) on 16 vCPUs (Intel Xeon), summing to 19 min.", "BoltzTraP2, band interpolation and Boltzmann transport (10 atoms, 7 bands, 89 irreducible k-points): 7 s on 4 vCPUs (AMD EPYC).", "Together these used 5.1 vCPU-hours."]}}